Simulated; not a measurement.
{"formula": "CaSn5Te6", "space_group": "C2/m", "property": "band gap", "method": {"name": "HSE06, without phonons or spin–orbit coupling, but for the values that name the coupling", "program": "dft"}, "notes": ["The change that spin–orbit coupling makes to the gap is from HSE06 made self-consistent with it.", "In our tests on 16 gaps under 4 eV, HSE06 with the coupling was 0.2 eV narrower than measured on average, and it can be 1 eV narrower in an ionic crystal.", "Coordinates of k are in the reciprocal axes of the conventional cell.", "The remaining notes are on the crystal's structure and ground state.", "The ground state's two gaps alone don't show whether spin–orbit coupling has inverted the bands."], "structure": {"cell": {"a": 7.772, "b": 13.464, "c": 7.777, "beta": 109.44}, "sites": [["Ca", "2a", 0, 0, 0], ["Sn", "2d", 0, 0.5, 0.5], ["Sn", "4g", 0, 0.3319, 0], ["Sn", "4h", 0, 0.1641, 0.5], ["Te", "4i", 0.2506, 0, 0.7516], ["Te", "8j", 0.2498, 0.1667, 0.2497]], "relaxed_in": "r²SCAN+rVV10", "starting_structure": "a calculated one from the Alexandria database"}, "values": {"band_gap_eV": 0.64, "gap_type": "direct", "valence_top_at": "zone-boundary point k = (0, 1, 0)", "conduction_bottom_at": "zone-boundary point k = (0, 1, 0)", "least_direct_gap_eV": 0.64, "band_gap_with_spin_orbit_eV": 0.47, "least_direct_gap_with_spin_orbit_eV": 0.47}, "ground_state": {"method": "r²SCAN+rVV10", "program": "dft", "energy_above_hull_meV_per_atom": 21, "band_gap_eV": 0.5, "band_gap_with_spin_orbit_eV": 0.33, "magnetic_order": "none"}, "notes_on_the_results": {"on_the_method": {"known_error": "In our tests on 27 semiconductors to which it gave under 1 eV, HSE06 missed the measured gap by 0.2 eV on average."}}, "run_times": {"this_property": ["HSE06 single point with band energies, 3 runs (12 atoms): from 29 s (12 k-points, bands at 6 k-points) to 39 s (36 k-points, bands at 6 k-points) on 16 vCPUs (AMD EPYC), summing to 97 s.", "HSE06+SOC single point with band energies (12 atoms, 3×3×3 k-mesh, bands at 1 k-point): 3.7 min on 16 vCPUs (AMD EPYC).", "Together these used 85 vCPU-minutes."]}}